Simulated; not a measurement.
{"formula": "Ca5Ir19Si12", "space_group": "P-62m", "property": "relaxed structure and formation energy", "method": {"name": "r²SCAN", "program": "our DFT code", "known_error": "On alloys and other crystals with few anions or none in our tests, it missed measured formation enthalpies by 0.05 eV per atom and volumes by 1.5% on average. Its competing phases and elements may have used any of our builds. Put on one zero, their energies agreed within 0.13 meV per atom in nine of ten, but about one magnetic run in fifty ended in another state."}, "notes": ["A learned potential took the relaxation's first steps, and DFT finished it. No distortion of lower symmetry was looked for, except any that an order of spins or orbitals brings, so the crystal may be unstable against one.", "The values with spin–orbit coupling rest on a further run, with no atom moved. All the others leave it out. In our tests on six compounds, our DFT code and VASP differed by 0.01 eV per atom on average in the coupling's effect on the formation energy.", "The hull is built from a list of measured and predicted phases of these elements, in the same method. Most of those were relaxed by a learned potential and then loosely by DFT, which in a few left the potential's cell as it was.", "In our tests the cohesive energies of 22 transition metals missed by 0.4 eV per atom on average, and a compound carries its elements' errors in proportion.", "The states at the Fermi level are averaged over about 0.1 eV.", "A label such as Ca1 counts that element's sites, in the structure's order.", "The formation energy is relative to fcc Ca, fcc Ir and diamond Si.", "Our list of phases has no other structure of this formula, so none was compared."], "structure": {"cell": {"a": 12.729, "c": 3.99}, "sites": [["Ca", "2c", "1/3", "2/3", 0], ["Ca", "3g", 0.182, 0, 0.5], ["Ir", "1a", 0, 0, 0], ["Ir", "3f", 0.5536, 0, 0], ["Ir", "3g", 0.7172, 0, 0.5], ["Ir", "6j", 0.1845, 0.8058, 0], ["Ir", "6k", 0.1259, 0.4876, 0.5], ["Si", "3f", 0.3704, 0, 0], ["Si", "3f", 0.817, 0, 0], ["Si", "6k", 0.1673, 0.6885, 0.5]], "relaxed_in": "r²SCAN", "before_relaxation": {"source": "a guess, made by putting other elements into another crystal's structure, and relaxing or resizing it with learned potentials", "space_group": "P-62m", "cell": {"a": 12.719, "c": 3.995}, "sites": [["Ca", "2c", "1/3", "2/3", 0], ["Ca", "3g", 0.1819, 0, 0.5], ["Ir", "1a", 0, 0, 0], ["Ir", "3f", 0.5518, 0, 0], ["Ir", "3g", 0.7158, 0, 0.5], ["Ir", "6j", 0.1847, 0.8046, 0], ["Ir", "6k", 0.1248, 0.4883, 0.5], ["Si", "3f", 0.3689, 0, 0], ["Si", "3f", 0.8156, 0, 0], ["Si", "6k", 0.1695, 0.6898, 0.5]]}}, "values": {"formation_energy_eV_per_atom": -0.89, "energy_above_hull_meV_per_atom": 0, "cohesive_energy_eV_per_atom": 6.5, "band_gap_eV": 0.0, "states_at_fermi_level_per_eV_per_atom": 0.3, "unenhanced_sommerfeld_coefficient_mJ_per_K2_per_mol_of_atoms": 0.71, "density_g_per_cm3": 12.42, "volume_Å3_per_atom": 15.55, "magnetic_order": "none", "formation_energy_with_spin_orbit_eV_per_atom": -0.865, "band_gap_with_spin_orbit_eV": 0.0, "states_at_fermi_level_with_spin_orbit_per_eV_per_atom": 0.32, "dimensions_of_bonding": 3, "is_polar": false, "nearest_neighbours_Å": {"Ir–Si": 2.33, "Ca–Si": 3.02, "Ca–Ir": 3.06}, "neighbours": {"Ca1": "6 Si at 3.02 Å and 9 Ir at 3.18 Å", "Ca2": "10 Ir at 3.06 to 3.39 Å and 6 Si (4 at 3.06 and 2 at 3.12 Å)", "Ir1": "3 Si at 2.33 Å and 6 Ca at 3.06 Å", "Ir2": "5 Si (1 at 2.33 and 4 at 2.79 Å) and 8 Ir (4 at 2.88 and 4 at 2.93 Å)", "Ir3": "4 Si (2 at 2.33 and 2 at 2.37 Å), 6 Ir (4 at 2.85 and 2 at 2.88 Å) and 2 Ca at 3.16 Å", "Ir4 and Ir5": "4 Si at 2.34 to 2.53 Å, 5 Ir at 2.78 to 2.93 Å and 3 Ca at 3.18 to 3.39 Å", "Si1": "7 Ir (1 at 2.33, 2 at 2.42 and 4 at 2.53 Å) and 2 Ca at 3.12 Å", "Si2": "5 Ir (1 at 2.33, 2 at 2.37 and 2 at 2.42 Å) and 4 Ca at 3.06 Å", "Si3": "7 Ir (5 at 2.33 to 2.44 and 2 at 2.79 Å) and 2 Ca at 3.02 Å"}, "shortest_distances_of_other_pairs_Å": {"Si–Si": 3.69, "Ca–Ca": 3.99}, "lowest_mixture_of_other_formulas": [{"formula": "Ca2Ir12Si7", "space_group": "P-6", "share_of_atoms": 0.656, "formation_energy_eV_per_atom": -0.789, "structure_is_from": "Alexandria"}, {"formula": "CaIr2Si2", "space_group": "I4/mmm", "share_of_atoms": 0.286, "formation_energy_eV_per_atom": -1.022, "structure_is_by_analogy": true}, {"formula": "CaIr2", "space_group": "P6_3/mmc", "share_of_atoms": 0.057, "formation_energy_eV_per_atom": -0.545, "structure_is_by_analogy": true}], "energy_above_that_mixture_meV_per_atom": -48}, "notes_on_the_results": {"notes": ["The relaxed crystal is itself among the listed phases, one built by analogy with a form of Ca₅Ir₁₉P₁₂.", "No lower state came from starting with parallel spins."]}, "run_times": {"relaxation_and_ground_state": ["The learned potential PET-MAD, first guess at the structure, which DFT may not use (36 atoms): 10 s on 4 vCPUs (AMD EPYC).", "Our DFT code, r²SCAN single point (36 atoms, 24 k-points, spin-polarised): 1.8 min on 4 vCPUs (Intel Xeon).", "Our DFT code, r²SCAN single point, 4 runs (36 atoms): from 33 s (81 k-points, light settings) to 69 s (208 k-points) on 16 vCPUs (Intel Xeon), summing to 3.4 min.", "Our DFT code, r²SCAN relaxation (36 atoms, 90 k-points, 5 steps): 23 s on 16 vCPUs (AMD EPYC).", "Our DFT code, r²SCAN single point with band energies (36 atoms, 90 k-points, bands at 76 k-points): 1.7 min on 16 vCPUs (Intel Xeon).", "Our DFT code, r²SCAN single point with density of states (36 atoms, 72 k-points, 576-point k-mesh for the density of states): 67 s on 16 vCPUs (Intel Xeon).", "Our DFT code, r²SCAN+SOC single point with density of states (36 atoms, 72 k-points, 576-point k-mesh for the density of states): 8.1 min on 16 vCPUs (Intel Xeon).", "Together these used 4.1 vCPU-hours."]}}